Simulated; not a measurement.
{"formula": "LaRh6As4", "space_group": "P-6m2", "property": "optical response and colour of a metal", "method": {"name": "r²SCAN", "program": "dft", "known_error": "In our tests on 21 metals, its reflectance near 633 nm missed the measured one by 4 percentage points in the median, but by 19 to 28 in copper, TiN and AuAl₂, and in an earlier test by 38 in VN."}, "notes": ["The spectrum is that of independent particles, without local fields or spin–orbit coupling. The free electrons' damping isn't calculated, but taken as 0.1 eV. The transitions between bands are smeared by 0.1 eV, and their lifetimes, which would smooth peaks and dips, are left out.", "A reflectance is a flat surface's at normal incidence, and the colour is that of its mirror reflection in daylight. They and ε are means over polarisations. The film is free-standing and has that mean ε, and the sunlight is AM1.5G. The sphere is far smaller than the wavelength, and a value for a range is a mean over photon energy.", "r²SCAN misplaces the f levels of La, so the transitions from or to them are unreliable.", "The lowest plasmon is taken as the first energy at which ε₁ rises through zero with an ε₂ under 2, or under 5 if that zero is sharp. The strongest peak of energy loss can lie far higher. Over 8 eV ε₁ often grazes zero, so the plasmon can be many eV wide, and another zero could have counted. Its energy hasn't been tested against measurement."], "structure": {"cell": {"a": 7.205, "c": 3.897}, "sites": [["La", "1a", 0, 0, 0], ["Rh", "3j", 0.533, 0.467, 0], ["Rh", "3k", 0.2, 0.8, 0.5], ["As", "1c", "1/3", "2/3", 0], ["As", "3k", 0.8078, 0.1922, 0.5]], "relaxed_in": "r²SCAN", "starting_structure": "a calculated one from the Alexandria database"}, "values": {"unscreened_plasma_energy_of_free_electrons_eV": 2.76, "least_unscreened_plasma_energy_over_polarisations_eV": 2.63, "polarisation_of_plasmon_and_onset": "along c", "lowest_plasmon_eV": 18.07, "interband_onset_eV": null, "reflectance_percent": {"450 nm": 48, "550 nm": 53, "633 nm": 51, "650 nm": 51}, "permittivity_at_633_nm": {"ε1": 10, "ε2": 23}, "interband_ε2": {"0.5 eV": 33, "0.75 eV": 27, "1 eV": 22, "1.25 eV": 20, "1.5 eV": 21, "2 eV": 23, "3 eV": 15, "5 eV": 9.5}, "colour_CIELAB": {"L*": 78, "a*": -4, "b*": 3, "C*": 5}, "sunlight_absorbed_by_an_opaque_piece_percent": 48, "daylight_through_a_10_nm_film_percent": 19, "width_of_hyperbolic_range_eV": 0.0, "absorption_of_a_small_sphere_in_water_um2_per_um3": {"400 to 700 nm": 12, "700 to 1350 nm": 4.5}, "mean_interband_ε2_from_800_to_2500_nm": 24}, "ground_state": {"method": "r²SCAN", "program": "dft", "energy_above_hull_meV_per_atom": 17, "magnetic_order": "none"}, "notes_on_the_results": {"notes": ["The free electrons' plasma energy is 2.76 eV (2.6 across c and 3.0 along c). The plasmon is given for light polarised along c, where the crystal conducts best. That polarisation's ε₁ first rises through zero at 0.86 eV, but with an ε₂ of 20 that is too damped to count as a plasmon. The lowest zero that is sharp, or has little loss, is the plasmon at 18.07 eV.", "For light polarised along c, the ε₂ of the transitions between bands is already over 1 at 0.3 eV, the lowest energy that is looked at, so no onset is given. A clear window, in which it stays under 1 just above the plasmon, is looked for only where the plasmon lies under 5 eV.", "At 633 nm, depending on the polarisation, it reflects 53% across c and 49% along c, a contrast of 4 points.", "The absorption of a small sphere of it in water has no strong, clear peak between 0.5 and 5 eV, but rises to 49 μm² per μm³ by 5 eV. The sphere's plasmon needs ε₁ near −3.5 and a small ε₂.", "From 4.94 eV to 5.49 eV, ε₁ is negative for one polarisation and positive for another, and that is the widest of several such stretches. But to count as hyperbolic it has to be larger in size than ε₂ in both, and no such range is 0.05 eV wide. Within that stretch it comes nearest at 5.24 eV, where ε is 0.55 + 8.9i across c and −0.53 + 8.7i along c."]}, "run_times": {"this_property": ["r²SCAN single point with independent-particle optics (11 atoms, 396 k-points, 183 bands, k·p interpolation between the k-points): 2.7 min on 4 vCPUs (AMD EPYC)."]}}